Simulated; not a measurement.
{"formula": "LaSi2", "space_group": "I4_1/amd", "property": "relaxed structure and ground state", "method": {"name": "SCAN", "program": "VASP 6.6.1", "in_general": "The crystal is relaxed with density functional theory in VASP, a plane-wave PAW code, using SCAN, a meta-GGA functional, with spin. DFT starts from a learned potential's guess (PET-MAD or PET-OMat) where that lies near the starting structure, and from the starting structure too where the guess goes far. A few collinear magnetic orders are tried wherever a moment survives, and the relaxation keeps the starting symmetry unless such an order lowers it. All this is at 0 K, for perfectly ordered crystals, without zero-point energy, spin–orbit coupling, a Hubbard U or long-range dispersion forces. VASP gives the energies, forces and stresses, and our own optimiser moves the atoms and the cell, with the stress corrected for the finite cutoff."}, "structure": {"origin_choice": 2, "cell": {"a": 4.383, "c": 13.549}, "sites": [["La", "4a", 0, 0.75, 0.125], ["Si", "8e", 0, 0.25, 0.2895]], "relaxed_in": "SCAN", "starting_structure": "a calculated one from the Materials Project", "before_relaxation": {"space_group": "I4_1/amd", "origin_choice": 2, "cell": {"a": 4.388, "c": 13.61}, "sites": [["La", "4a", 0, 0.75, 0.125], ["Si", "8e", 0, 0.25, 0.2892]]}}, "values": {"volume_Å3_per_atom": 21.69, "density_g_per_cm3": 4.98, "formation_energy_eV_per_atom": -0.668, "band_gap_eV": 0.0, "magnetic_order": "none"}, "notes_on_the_results": {"notes": ["Relaxed LaSi₂: space group I4_1/amd, 6 atoms in the primitive cell, 21.69 Å³ per atom, 4.98 g/cm³", "Neighbours: La has 12 Si (4 at 3.13 and 8 at 3.31 Å) and 4 La at 4.03 Å. Si has 3 Si (1 at 2.32 and 2 at 2.44 Å) and 6 La (2 at 3.13 and 4 at 3.31 Å).", "Formation energy: −0.668 eV per atom, from double hcp La (space group P6_3/mmc) and Si (space group Fd-3m).", "Magnetism: no moments. No lower state came from starting with parallel spins.", "Band gap (SCAN): none, so it is a metal. The density of states at the Fermi level, averaged over about 0.1 eV, is 0.39 per eV per atom."]}, "run_times": {"this_calculation": ["VASP, SCAN single point, 4 runs (6 atoms): from 33 s (200 k-points, light settings) to 73 s (400 k-points) on 4 vCPUs (AMD EPYC), summing to 3.2 min.", "The learned potential PET-OMat, finite-difference Hessian to precondition DFT's relaxation, 2 runs (6 atoms): 9 s each on 4 vCPUs (AMD EPYC).", "VASP, SCAN relaxation, 2 runs (6 atoms): 2.4 min (147 k-points, 6 steps) and 2.9 min (400 k-points, 4 steps) on 4 vCPUs (AMD EPYC).", "VASP, SCAN single point with band energies (6 atoms, 400 k-points, bands at 87 k-points): 2.9 min on 4 vCPUs (AMD EPYC).", "Together these used 47 vCPU-minutes."]}}